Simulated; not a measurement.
{"formula": "BiSnTaO6", "space_group": "P-31c", "property": "Mössbauer parameters", "of": {"nucleus": "119Sn"}, "method": {"name": "r²SCAN", "program": "dft", "known_error": "In our tests its isomer shifts missed 27 measured ones by 0.12 mm/s on average, and its splittings were typically a quarter off, and too large for tin(II)."}, "notes": ["The parameters are for atoms at rest. Velocities are for the γ ray of 23.87 keV. The splitting has the sign of eQVzz, for the excited level's tabulated quadrupole moment Q of −132 mb (Stone, IAEA, INDC(NDS)-0833, 2021).", "The isomer shift is against CaSnO₃ or SnO₂, from the density at the nucleus by a straight line that is fitted to the measured shifts of 27 sites. How well it ranks similar crystals hasn't been tested.", "Spin–orbit coupling is left out, which can move the gradients at and beside Bi, Sn and Ta. In our tests it moved some heavy elements' by next to nothing, and Bi's in Bi₂Se₃ by over half.", "The remaining notes are on the crystal's structure and ground state.", "With spin–orbit coupling a gap in r²SCAN is usually too narrow, so it needn't be nearer the real one than the gap without."], "structure": {"cell": {"a": 5.369, "c": 9.865}, "sites": [["Bi", "2b", 0, 0, 0], ["Sn", "2c", "1/3", "2/3", 0.25], ["Ta", "2d", "2/3", "1/3", 0.25], ["O", "12i", 0.0097, 0.3707, 0.6392]], "relaxed_in": "r²SCAN", "starting_structure": "a calculated one from the Alexandria database"}, "values": {"sites": {"Sn": {"isomer_shift_mm_per_s": 0.1, "quadrupole_splitting_mm_per_s": -0.3, "Vzz_1e21_V_per_m2": 3.57, "asymmetry": 0, "Vzz_axis": "along c"}}}, "ground_state": {"method": "r²SCAN", "program": "dft", "energy_above_hull_meV_per_atom": 87, "magnetic_order": "none"}, "notes_on_the_results": {"notes": ["By Löwdin's projections, Sn's valence shell holds 0.82 s and 1.48 p electrons, of which the p orbital along the axis of Vzz holds 0.48 electrons, and the two across it 0.50 each on average. These counts move charge from anions to cations, so they compare only between sites with like neighbours, and to about 0.03 electron. In our tests an imbalance of under 0.2 electron followed the gradient poorly. In a few test crystals an s electron was worth about +3.6 mm/s of shift, and a p electron −0.4.", "The remaining notes are on the crystal's structure and ground state.", "Without spin–orbit coupling, a wide gap in r²SCAN of an oxide of Bi is typically within about 10% of the measured edge of absorption."]}, "run_times": {"this_property": ["r²SCAN single point with electric field gradients (18 atoms, 196 k-points): 12 s on 4 vCPUs (AMD EPYC).", "r²SCAN single point (18 atoms, 196 k-points): 19 s on 4 vCPUs (AMD EPYC).", "Together these used 2.1 vCPU-minutes."]}}